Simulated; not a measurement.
{"formula": "Y4Mg", "space_group": "I4/mmm", "property": "a calculation that gave no result", "of": {"calculation": "magnetocrystalline anisotropy", "settings": {"functional": "r2SCAN", "self-consistent": false}}, "method": {"name": "magnetocrystalline anisotropy, for the crystal as relaxed in r²SCAN", "program": "dft"}, "notes": ["The remaining notes are on the crystal's structure and ground state.", "r²SCAN can give a metal moments that are too large, or that the real one lacks, and can choose the wrong order."], "caution": "The crystal's structure or ground state is in some doubt; see the notes after the results.", "structure": {"cell": {"a": 3.747, "c": 22.206}, "sites": [["Y", "4e", 0, 0, 0.1972], ["Y", "4e", 0, 0, 0.4095], ["Mg", "2a", 0, 0, 0]], "relaxed_in": "r²SCAN", "starting_structure": "a calculated one from the Alexandria database"}, "ground_state": {"method": "r²SCAN", "program": "dft", "energy_above_hull_meV_per_atom": 27, "magnetic_order": "ferromagnetic", "kind_of_order_is_decided_in_this_method": false}, "notes_on_the_results": {"notes": ["The anisotropy is not settled, since the spins' response to spin–orbit coupling could not be solved.", "The remaining notes are on the crystal's structure and ground state.", "The magnetic order is undecided, since the lowest states are too close to rank with confidence."]}, "run_times": {"this_calculation": ["r²SCAN single point with force-theorem magnetic anisotropy, stopped by an error, 2 runs (5 atoms, 288 k-points, spin-polarised): 21 to 38 s each on 16 vCPUs (AMD EPYC)."]}}